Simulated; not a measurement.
{"formula": "Zn4InGaO7", "space_group": "P6_3/mmc", "property": "Raman spectrum", "method": {"name": "harmonic modes at Γ, from force constants, Born charges and Raman tensors by perturbation theory in r²SCAN, with Placzek's formula for a powder's areas at 532 nm and 300 K, off resonance", "program": "The DFT code, with our own scripts for the modes, their symmetries and their areas", "known_error": "In our tests on 40 insulators, half of 110 measured Raman lines were met within 1.4%, and nine in ten within 7%; the line of largest area was the one that is measured strongest in 8 of 10 crystals (whose spectra we took from memory), and no efficiency was set against a measured one."}, "notes": ["Strongest means of largest area. Widths aren't calculated, and a narrow line may stand taller.", "Only a few kinds of bond are examined in naming a mode's motion, so it may also stretch others.", "The remaining notes are on the crystal's structure and ground state.", "The gap of an oxide of Zn, Cd, In or tetravalent Sn in r²SCAN is often half the real one."], "caution": "Some of these results are doubtful; see the notes after them.", "values": {"lines_allowed_by_symmetry": 17, "strongest_line_cm-1": 638, "strongest_line_percent_of_area": 41, "strongest_line_efficiency_1e-9_per_cm_per_sr": 81, "total_efficiency_1e-9_per_cm_per_sr": 200, "lines": [{"frequency_cm-1": 26, "symmetry": "E2g", "area_percent_of_strongest": null, "kinetic_energy_and_motion": "Zn 58%, Ga 23%, O 19%"}, {"frequency_cm-1": 60, "symmetry": "E1g", "area_percent_of_strongest": "<1", "kinetic_energy_and_motion": "Zn 83%, O 17%"}, {"frequency_cm-1": 72, "symmetry": "E2g", "area_percent_of_strongest": 21, "kinetic_energy_and_motion": "Zn 76%, O 16%"}, {"frequency_cm-1": 101, "symmetry": "E1g", "area_percent_of_strongest": "<1", "kinetic_energy_and_motion": "Zn 88%"}, {"frequency_cm-1": 140, "symmetry": "A1g", "area_percent_of_strongest": 4, "kinetic_energy_and_motion": "Zn 84%, O 16%"}, {"frequency_cm-1": 146, "symmetry": "E2g", "area_percent_of_strongest": 2, "kinetic_energy_and_motion": "Ga 53%, Zn 38%"}, {"frequency_cm-1": 233, "symmetry": "A1g", "area_percent_of_strongest": 4, "kinetic_energy_and_motion": "Zn 94%"}, {"frequency_cm-1": 343, "symmetry": "E1g", "area_percent_of_strongest": 6, "kinetic_energy_and_motion": "O 99%"}, {"frequency_cm-1": 343, "symmetry": "E2g", "area_percent_of_strongest": 2, "kinetic_energy_and_motion": "O 99%"}, {"frequency_cm-1": 388, "symmetry": "E1g", "area_percent_of_strongest": "<1", "kinetic_energy_and_motion": "O 85%, Zn 15%; stretches Zn–O"}, {"frequency_cm-1": 388, "symmetry": "E2g", "area_percent_of_strongest": 3, "kinetic_energy_and_motion": "O 84%, Zn 15%; stretches Zn–O"}, {"frequency_cm-1": 423, "symmetry": "E2g", "area_percent_of_strongest": "<1", "kinetic_energy_and_motion": "O 86%; stretches Zn–O"}, {"frequency_cm-1": 424, "symmetry": "E1g", "area_percent_of_strongest": "<1", "kinetic_energy_and_motion": "O 88%; stretches Zn–O"}, {"frequency_cm-1": 555, "symmetry": "A1g", "area_percent_of_strongest": 17, "kinetic_energy_and_motion": "O 97%; stretches Zn–O"}, {"frequency_cm-1": 570, "symmetry": "A1g", "area_percent_of_strongest": 84, "kinetic_energy_and_motion": "O 87%; stretches Zn–O and Ga–O"}, {"frequency_cm-1": 587, "symmetry": "E2g", "area_percent_of_strongest": "<1", "kinetic_energy_and_motion": "O 87%; stretches Ga–O"}, {"frequency_cm-1": 638, "symmetry": "A1g", "area_percent_of_strongest": 100, "kinetic_energy_and_motion": "O 94%; stretches Zn–O"}], "optical_modes_by_where_symmetry_allows_them": {"Raman": "5A1g + 5E1g + 7E2g", "infrared": "7A2u + 7E1u", "neither Raman nor infrared": "7B1g + 6B2u + 6E2u"}, "mean_electronic_permittivity": 4.15}, "structure": {"cell": {"a": 3.279, "c": 32.833}, "sites": [["Zn", "4e", 0, 0, 0.1713], ["Zn", "4f", "1/3", "2/3", 0.0928], ["In", "2a", 0, 0, 0], ["Ga", "2c", "1/3", "2/3", 0.25], ["O", "2b", 0, 0, 0.25], ["O", "4e", 0, 0, 0.1114], ["O", "4f", "1/3", "2/3", 0.0331], ["O", "4f", "1/3", "2/3", 0.19]], "relaxed_in": "r²SCAN", "starting_structure": "a calculated one from the Materials Project"}, "ground_state": {"method": "r²SCAN", "program": "dft", "energy_above_hull_meV_per_atom": 13, "magnetic_order": "none"}, "notes_on_the_results": {"notes": ["Its lines under 50 cm⁻¹ aren't counted among the strongest, in the shares or in the efficiencies. They lie close to the laser's own line, and their areas go nearly as the inverse square of an unsure frequency. As calculated, and in percent of the strongest line above 50 cm⁻¹, the area is 2 at 26 cm⁻¹.", "The line at 570 cm⁻¹ is 84% as strong as the strongest, so a small error could make them change places.", "In the vibration at 638 cm⁻¹, with the largest move of an atom taken as 0.1 Å, the first-order changes of length include 0.00 to +0.11 Å for Zn–O (1.96 to 1.99 Å long, and changing most at 1.96) and −0.05 Å for In–O (2.18 Å long).", "With a least direct gap of only 1.54 eV in r²SCAN, the Raman strengths are rough, and in our test a gap of 1.2 eV gave ZnO the wrong strongest line. They grow fast as a gap narrows, so any error in the gap shows in them, and a laser of 2.33 eV that is near the real gap, or above it, gives other strengths, by resonance.", "A separate calculation of its harmonic spectrum, by frozen waves, found no imaginary mode at its own wavevectors."]}, "run_times": {"this_property": ["r²SCAN DFPT Γ-point phonons, permittivity and Born charges with their ground state (26 atoms, 64 k-points, further k-points of its own for the field's response): 2.5 min on 16 vCPUs (AMD EPYC).", "r²SCAN DFPT Raman tensors and χ⁽²⁾ with their ground state (26 atoms, 49 k-points, 392-point k-mesh for the density and further k-points of its own for the field's response): 20 min on 16 vCPUs (AMD EPYC).", "Together these used 6.0 vCPU-hours."]}}